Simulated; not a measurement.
{"formula": "InMoO4", "space_group": "C2/c", "property": "lattice thermal conductivity", "of": {"temperature_K": 600}, "method": {"name": "the phonons' Boltzmann equation with three-phonon, four-phonon and isotope scattering but none by spins, and wave-like tunnelling between branches, on forces from r²SCAN+U", "program": "The DFT code, phono3py 4.13 and FourPhonon 1.3, with our own scripts for the force constants", "known_error": "In our test of r²SCAN near 300 K on 7 crystals with such strongly damped phonons, it was typically a factor of 1.4 from the measured value, and mostly too low. None of those was a metal or a magnet, or held hydrogen."}, "notes": ["The crystal is taken as perfectly ordered, and any mixing of its elements on one kind of site, as in a solid solution, would usually lower the conductivity, and greatly if their masses differ widely.", "The conductivity is a mean over directions, for the perfect lattice as it is at 0 K, whether or not that survives to this temperature.", "The force constants were fitted to the forces in 58 randomly displaced supercells, with Born charges found by perturbation theory with PBEsol+U, on the crystal as relaxed in that, with a U of 4.38 eV on Mo.", "The forces are those of the antiferromagnetic state that was calculated, at 0 K. Heat that the spins carry is left out, and so is their scattering of phonons. That scattering would lower the lattice's part, above all where the spins are disordered. In our test at 300 K, MnF₂, MnO and MnTe, and NiO and Fe₂O₃ with a U, came out at 0.7 to 1.4 times their measured conductivities, but Cr₂O₃ at 3.4 times.", "The strongest bonds set the cubic forces' share, which says little of a loosely held atom.", "The carriers' medians are weighted by the heat that each mode carries, and that of the free path needn't be the product of the other two. These medians follow whichever modes still carry the heat, so more scattering can raise them.", "Branches are counted from the lowest at each wavevector.", "The phonons' mesh has 770 wavevectors, and a listed mode's share of the heat is that of all its equivalent wavevectors together. The modes nearest Γ also stand for the longer waves that the mesh misses, so their shares, and those of the lowest frequencies, depend on the mesh. The four-phonon rates are sampled at random, so the lifetime and share of a mode that is scattered mostly that way can be far off.", "Tunnelling between branches is in the conductivity, and is left out of the shares of the heat and of the medians.", "An element's sites are numbered in the order in which the structure lists them.", "The heat capacity and the diffusivity too are the vibrations' alone.", "Wavevectors q are in the reciprocal axes of the conventional cell. After ≡ comes the shortest equivalent one.", "The remaining notes are on the crystal's structure and ground state.", "The gap in r²SCAN+U may be too narrow, but a U on Mo or W can also open a gap in a crystal that is really a metal.", "r²SCAN+U can choose the wrong magnetic order, or give one to a crystal that really has none.", "A U can give moments to a compound with one d electron that really has none, as it does the metal SrVO₃, and VO₂, whose ions really pair."], "caution": "Some of these results are doubtful; see the notes after them.", "structure": {"cell": {"a": 6.893, "b": 10.992, "c": 4.949, "beta": 132.54}, "sites": [["In", "4e", 0, 0.1381, 0.25], ["Mo", "4e", 0, 0.6011, 0.25], ["O", "8f", 0.1663, 0.2959, 0.6614], ["O", "8f", 0.2427, 0.4642, 0.2308]], "relaxed_in": "r²SCAN+U (U = 2.7 eV on Mo)", "starting_structure": "a calculated one from the Alexandria database"}, "values": {"conductivity_W_per_m_K": 2.8, "conductivity_by_axis_W_per_m_K": {"a": 3.4, "b": 1.9, "c": 3.5}, "principal_conductivities_W_per_m_K": [1.9, 2.9, 3.6], "isotopically_pure_conductivity_W_per_m_K": 2.8, "conductivity_in_100_nm_grains_W_per_m_K": 2.4, "conductivity_by_axis_within_one_100_nm_grain_W_per_m_K": {"a": 3.0, "b": 1.7, "c": 3.0}, "frequency_below_which_heat_is_carried_in_100_nm_grains_cm-1": {"50%": 88, "90%": 444}, "percent_of_heat_by_the_lowest_three_branches_in_100_nm_grains": 57, "lattice_thermal_diffusivity_mm2_per_s": 0.83, "isochoric_heat_capacity_MJ_per_m3_K": 3.32, "heat_carriers": {"median_free_path_nm": 6.0, "median_speed_km_per_s": 2.9, "median_lifetime_ps": 2.0, "percent_of_heat_capacity_that_carries_half_the_heat": 1.2}, "frequency_below_which_heat_is_carried_cm-1": {"50%": 72, "90%": 398}, "percent_of_heat_by_frequency_cm-1": {"0 to 100": 61, "100 to 200": 18, "200 to 300": 6, "300 to 400": 5, "400 to 500": 3, "500 to 600": 1, "600 to 700": 4, "over 700": 2}, "percent_of_heat_by_branch": {"1": 17, "2": 23, "3": 23, "4": 1, "5": 2, "6": 5, "7 to 36": 29}, "modes_that_carry_the_most_heat": [{"branch": 3, "at": "q = (1/7, 0, −1/11)", "equivalent_wavevectors": 2, "frequency_cm-1": 52, "speed_km_per_s": 7.0, "lifetime_ps": 14, "percent_of_heat": 4.6}, {"branch": 3, "at": "q = (0, 0, 1/11)", "equivalent_wavevectors": 2, "frequency_cm-1": 53, "speed_km_per_s": 6.2, "lifetime_ps": 9.0, "percent_of_heat": 2.8}, {"branch": 2, "at": "q = (0, 0, 1/11)", "equivalent_wavevectors": 2, "frequency_cm-1": 30, "speed_km_per_s": 3.5, "lifetime_ps": 23, "percent_of_heat": 2.2}, {"branch": 2, "at": "q = (1/7, 0, −1/11)", "equivalent_wavevectors": 2, "frequency_cm-1": 24, "speed_km_per_s": 3.8, "lifetime_ps": 22, "percent_of_heat": 2.2}, {"branch": 3, "at": "q = (1/7, 0, 0)", "equivalent_wavevectors": 2, "frequency_cm-1": 63, "speed_km_per_s": 6.4, "lifetime_ps": 6.7, "percent_of_heat": 2.0}, {"branch": 3, "at": "q = (1/7, 1/5, −1/11)", "equivalent_wavevectors": 4, "frequency_cm-1": 58, "speed_km_per_s": 6.2, "lifetime_ps": 4.6, "percent_of_heat": 2.0}, {"branch": 3, "at": "q = (1/7, 1/5, 0)", "equivalent_wavevectors": 4, "frequency_cm-1": 66, "speed_km_per_s": 5.8, "lifetime_ps": 4.4, "percent_of_heat": 1.8}, {"branch": 3, "at": "q = (0, 1/5, 0)", "equivalent_wavevectors": 2, "frequency_cm-1": 32, "speed_km_per_s": 5.2, "lifetime_ps": 11, "percent_of_heat": 1.7}], "heat_capacity_weighted_anharmonic_linewidth_percent_of_frequency": 5.7, "cubic_forces_at_classical_thermal_displacements_percent_of_harmonic": 20, "four_phonon_percent_of_heat_carrying_phonons_scattering": 18, "tunnelling_percent_of_conductivity": 25}, "ground_state": {"method": "r²SCAN+U", "program": "dft", "energy_above_hull_meV_per_atom": 42, "magnetic_order": "antiferromagnetic"}, "notes_on_the_results": {"notes": ["The direction of the lowest principal value lies along b.", "The conductivity would be 17% higher without four-phonon scattering, and unchanged in the relaxation-time approximation.", "Our own correction for the longest sound waves, which phono3py's mesh samples poorly, gives 10% of the conductivity.", "The grains' walls are taken to scatter every phonon. The conductivity in grains includes 0.70 W/(m K) of tunnelling, which was calculated again with the walls' scattering added to the modes' widths. The values by axis within one grain include tunnelling.", "Tunnelling isn't calculated again for the mean values without four-phonon scattering and with one isotope of each element, but is held at 0.69 W/(m K).", "By the fitted force constants, the lowest optical mode at Γ is 111 cm⁻¹, moving the atoms mostly along b, with 72% of its kinetic energy on In and 18% on Mo; and the lowest mode of the waves that double the cell, at the zone-boundary point q = (1, 0, 0) ≡ (0, 1, 0), is 45 cm⁻¹, moving the atoms mostly along a, with 59% of its kinetic energy on In, 23% on Mo and 18% on O (15% on O1). A mode can be low because its atoms are heavy, so these shares needn't show which atom is held most loosely.", "At 600 K its phonons are strongly damped. Heat then also shifts their frequencies, which is left out, and can change the value by a third or more.", "A separate calculation of its harmonic spectrum, by frozen waves, found no imaginary mode at its own wavevectors.", "The remaining notes are on the crystal's structure and ground state.", "Another structure of this formula, one from Alexandria in space group Cmmm, lies 33 meV per atom below the crystal.", "A U works against bonds between atoms of Mo or W, and favours moments in their place. In this crystal, atoms of Mo or W have moments, and their polyhedra share edges or faces. Not all such neighbours really bond. But if these do, their moments, their couplings and the gap may be false, and a form with shorter bonds may be more stable. An oxide may also seem much more stable than it is: of 36 with such moments, the U lowered the energy above the hull in 28, and by over 100 meV per atom in 11."]}, "run_times": {"this_property": ["Drawing of randomly displaced supercells: 2 s on 4 vCPUs (AMD EPYC).", "r²SCAN+U single point, 62 runs (spin-polarised): from 28 s (72 atoms, 12 k-points) to 3.4 min (120 atoms, 2×2×2 k-mesh) on 16 vCPUs, summing to 79 min.", "PBEsol+U single point, 4 runs (24 atoms, spin-polarised): from 21 s (18 k-points, light settings) to 41 s (48 k-points) on 4 vCPUs (Intel Xeon), summing to 1.8 min.", "PBEsol+U single point (24 atoms, 144 k-points, spin-polarised): 19 s on 16 vCPUs (Intel Xeon).", "PBEsol+U search for the lowest filling of the orbitals, 2 runs (24 atoms, 12 k-points, spin-polarised, light settings): 20 s to 2.9 min each on 4 vCPUs (Intel Xeon).", "PBEsol+U relaxation (24 atoms, 48 k-points, spin-polarised, 7 steps): 14 s on 16 vCPUs (AMD EPYC).", "PBEsol+U single point with band energies, 3 runs (24 atoms, 144 k-points, spin-polarised): from 10 s (bands at 10 k-points) to 19 s (bands at 109 k-points) on 16 vCPUs (AMD EPYC), summing to 46 s.", "PBEsol+U DFPT permittivity and Born charges with their ground state (24 atoms, 60 k-points, further k-points of its own for the field's response, spin-polarised): 67 s on 16 vCPUs (Intel Xeon).", "phono3py and FourPhonon, phonon Boltzmann transport with three-phonon scattering and randomly sampled four-phonon processes, after a fit of force constants to given forces (12 atoms, 770 three-phonon q-points): 7.3 min on 16 vCPUs (Intel Xeon).", "Together these used 24 vCPU-hours."]}}